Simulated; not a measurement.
{"material": "amorphous SiO₂/largely crystalline HfO₂ with an oxide layer of Ca, at 3.6×10¹⁴ cations/cm²", "family": "thinner and thicker dipole layers between amorphous silica and largely crystalline hafnia", "design": {"dopant": "Ca", "codopant": null, "share": 50, "cations": 4}, "added_cations_1e14_per_cm2": {"Ca": 3.63}, "method": "Learned potentials made this structure. NEP89 quenched the two films, and PET-MAD relaxed them, and then, with every mass set to 25 u, melted the middle of the stack at 5000 K, held it at 3200 K for 4.5 ps, cooled it to 1400 K in 9 ps and then to 100 K, and relaxed it. r²SCAN at 500 eV (PAW, Γ point, dipole correction) then relaxed it for up to 12 steps, towards 0.12 eV/Å. Atoms tagged 0 stayed where the potentials put them, and those tagged 2 moved as one body. The undoped stacks' and crystalline oxides' values were calculated beforehand in the DFT code, with the same PAW files. A threshold shift is the vacuum step of a blank, which is the same stack with a layer of HfO₂, less this stack's. The blank's layer has as many cations as this one. What HSE06 adds to the blank is taken from a blank with eight. No cell was tested for whether bonds still join the silica to the hafnia.", "check_against_measurements": "At this dose the method failed its check. With La, Al and Y, mean shifts from the blank were 0.165 V off, where predicting no shift gives 0.166, though the three came out in the measured order. From the stack with no layer, which wasn't the check's zero, they were 0.05 V off. The measured values were interpolated or scaled from other doses, and the other elements and quantities are unchecked at this one. No measured shift was compared for Ca.", "limits": "There is no silicon channel, gate metal or fixed charge, and the layer was put at the interface by hand. The potentials have no explicit long-range electrostatics. PET-MAD's energies favour large dipoles more than r²SCAN's do, so it probably exaggerates differences between layers. The slab's free faces can set its gap. The melt's height is fixed by an assumed volume for each oxide, which the added thickness mostly repeats.", "note": "This is one small glass. Its step scatters from glass to glass by 0.6 to 1.2 V, depending on the layer, so only the mean of many is a prediction. A state's shares are as the DFT code divides it among the atoms, and another division would give other shares.", "zero_of_the_shifts": "The blank only adds HfO₂ to HfO₂, which should shift nothing, yet its vacuum step lies 0.21 ± 0.05 V from that of the stack with no layer, for an unknown cause. So the zero of these shifts is unsure by about that much, and those from the blank were mostly more negative than the measured ones.", "threshold_shift_of_all_cells_V": {"mean": -0.455, "standard_error": 0.08, "cells": 128, "mean_from_the_stack_with_no_layer": -0.241}, "r2SCAN": {"vacuum_step_hafnia_less_silica_eV": 0.199, "slab_gap_eV": 3.576, "highest_filled_state_shares": {"O": 0.95, "Si": 0.0, "Hf": 0.05, "Ca": 0.0}, "lowest_empty_state_shares": {"O": 0.47, "Si": 0.03, "Hf": 0.48, "Ca": 0.03}, "threshold_shift_V": -1.371, "largest_force_left_eV_per_angstrom": 0.147, "dopants": {"Ca": {"effective_coordination_number": 4.29, "oxygen_bond_angstrom": 2.344, "share_of_its_oxygens_on_Si": 0.74, "share_of_its_oxygens_on_Hf": 0.37}}, "Si_O_Si_bridges": 41, "oxygens_on_one_Si": 14, "O_O_bonds": 0}, "structure_from_the_learned_potentials": {"cell_angstrom": [10.5, 10.5, 28.0], "elements": "O Si O Si O O O Si O O Si Si O O Si Si O Si O Si O O O O O O Si O O Si Si O Si O O O O O O O O O Si O Si Si Si Si O O O O O O O O Si Si O O O O Si Si O O Si O O O O Si O O Hf O Hf O O O O O O O Hf Hf O Hf O O O O O O O O O O O Hf O Hf O O O Hf Hf O Hf O Hf O O O O Hf O O O O O Hf Hf Hf O Hf O Hf O O O O O Hf Hf O Hf Hf Hf O Hf O Hf O Ca O Ca Ca O O Ca O", "tags": "10011010111001110001011000111001110010000001100101111000100010110011111012112111111111122212211122222221211122212221212122211111222121122221112211111111", "positions_angstrom": [[5.133, 1.75, 14.026], [8.084, 5.656, 6.81], [2.458, 1.23, 8.007], [2.042, 0.801, 12.204], [4.014, 6.213, 10.163], [4.621, 7.228, 5.716], [2.484, 3.094, 10.032], [8.967, 0.831, 7.395], [5.128, 6.692, 12.565], [5.976, 7.587, 10.322], [2.864, 3.498, 11.546], [7.81, 8.662, 7.012], [7.625, 8.585, 8.645], [8.49, 7.17, 10.634], [1.728, 6.417, 12.248], [7.425, 8.287, 10.195], [8.011, 5.58, 8.439], [2.859, 3.557, 5.978], [8.404, 7.239, 6.484], [7.246, 9.47, 13.043], [5.014, 1.647, 7.453], [9.752, 9.939, 11.041], [2.167, 2.393, 12.489], [6.356, 9.006, 6.38], [0.539, 3.223, 8.175], [4.599, 8.04, 8.179], [5.985, 3.43, 11.058], [9.128, 4.675, 10.814], [6.212, 4.968, 10.622], [5.016, 5.669, 6.13], [3.93, 6.607, 8.605], [7.211, 9.462, 11.31], [1.223, 7.392, 9.41], [2.228, 4.921, 11.892], [9.648, 1.973, 6.446], [4.716, 5.544, 7.708], [3.65, 0.283, 12.207], [10.43, 6.488, 9.163], [6.643, 5.344, 6.046], [5.637, 10.237, 8.969], [2.336, 6.854, 8.363], [2.965, 3.714, 7.589], [6.07, 1.26, 8.6], [7.327, 3.155, 11.993], [5.376, 6.281, 11.07], [10.417, 3.417, 6.656], [4.815, 8.59, 6.65], [10.118, 4.141, 14.825], [9.85, 0.458, 8.689], [1.506, 0.572, 10.648], [8.209, 0.198, 13.298], [1.249, 0.061, 13.362], [1.797, 7.367, 10.929], [3.967, 4.629, 5.383], [7.546, 1.38, 7.953], [0.984, 8.976, 9.255], [4.555, 0.301, 13.655], [3.644, 0.997, 6.865], [3.87, 9.921, 6.434], [9.304, 4.615, 6.426], [4.492, 3.4, 11.684], [1.226, 3.705, 5.674], [9.004, 5.908, 9.737], [8.485, 4.375, 12.331], [8.76, 9.914, 6.607], [3.258, 1.998, 5.618], [0.265, 10.262, 9.88], [5.665, 9.664, 13.314], [6.132, 2.267, 9.921], [7.749, 5.588, 12.99], [6.479, 9.823, 17.755], [2.073, 2.758, 8.541], [8.25, 7.072, 16.736], [3.035, 8.971, 20.796], [7.7, 6.418, 14.886], [8.181, 7.888, 19.01], [1.283, 7.856, 21.081], [1.096, 7.804, 19.045], [2.413, 9.283, 17.262], [4.675, 7.524, 18.57], [4.848, 2.326, 18.984], [9.122, 4.948, 18.36], [6.09, 4.749, 17.719], [3.671, 10.145, 14.798], [1.864, 10.077, 15.532], [4.36, 4.171, 18.319], [0.572, 8.602, 15.051], [10.033, 10.444, 22.184], [8.282, 4.041, 22.61], [4.781, 4.04, 22.617], [2.982, 6.999, 15.891], [8.285, 1.235, 22.559], [1.285, 9.295, 22.608], [2.631, 7.025, 13.444], [9.772, 3.27, 16.164], [0.708, 6.578, 16.981], [10.032, 8.971, 20.794], [8.282, 9.293, 22.61], [4.782, 6.484, 22.56], [3.034, 5.191, 22.186], [10.03, 1.194, 20.599], [3.035, 10.44, 22.186], [1.28, 6.485, 22.553], [8.054, 2.366, 18.812], [1.279, 1.236, 22.556], [1.62, 3.251, 16.948], [9.764, 6.765, 18.374], [1.239, 4.369, 15.036], [6.533, 10.442, 22.186], [3.035, 3.721, 20.795], [8.281, 2.605, 21.084], [5.928, 7.258, 15.682], [6.529, 3.722, 20.796], [3.035, 1.194, 20.604], [4.783, 9.292, 22.613], [1.072, 6.672, 15.044], [6.528, 6.445, 20.604], [9.576, 3.644, 13.333], [6.53, 8.973, 20.794], [1.454, 2.651, 18.784], [10.032, 6.443, 20.6], [8.282, 7.856, 21.084], [6.531, 5.19, 22.188], [2.674, 7.258, 17.923], [2.681, 5.135, 17.943], [6.548, 7.872, 17.749], [7.196, 4.398, 15.398], [4.402, 6.678, 14.483], [1.286, 4.043, 22.61], [3.034, 6.444, 20.602], [4.786, 1.235, 22.562], [6.543, 2.173, 16.721], [8.284, 6.482, 22.554], [5.436, 3.232, 15.354], [7.978, 3.786, 17.313], [10.034, 3.719, 20.795], [4.783, 7.854, 21.085], [1.284, 2.605, 21.082], [10.034, 5.191, 22.183], [1.519, 1.328, 16.403], [6.479, 1.18, 18.459], [7.877, 8.15, 13.692], [4.782, 2.604, 21.086], [6.531, 1.196, 20.602], [1.834, 0.374, 18.762], [0.296, 6.601, 12.938], [10.078, 8.941, 13.055], [8.293, 1.097, 11.333], [4.549, 4.793, 14.539], [9.624, 5.688, 15.016], [4.397, 9.352, 10.424], [3.769, 3.17, 16.648]]}, "structure_after_r2SCAN": {"cell_angstrom": [10.5, 10.5, 28.0], "elements": "O Si O Si O O O Si O O Si Si O O Si Si O Si O Si O O O O O O Si O O Si Si O Si O O O O O O O O O Si O Si Si Si Si O O O O O O O O Si Si O O O O Si Si O O Si O O O O Si O O Hf O Hf O O O O O O O Hf Hf O Hf O O O O O O O O O O O Hf O Hf O O O Hf Hf O Hf O Hf O O O O Hf O O O O O Hf Hf Hf O Hf O Hf O O O O O Hf Hf O Hf Hf Hf O Hf O Hf O Ca O Ca Ca O O Ca O", "tags": "10011010111001110001011000111001110010000001100101111000100010110011111012112111111111122212211122222221211122212221212122211111222121122221112211111111", "positions_angstrom": [[4.606, 1.539, 14.143], [8.084, 5.656, 6.81], [2.458, 1.23, 8.007], [1.813, 0.748, 12.191], [3.968, 6.206, 10.159], [4.621, 7.228, 5.716], [2.504, 3.036, 10.037], [8.967, 0.831, 7.395], [4.965, 6.59, 12.59], [6.009, 7.46, 10.322], [2.85, 3.386, 11.573], [7.81, 8.662, 7.012], [7.625, 8.585, 8.645], [8.521, 7.167, 10.646], [1.57, 6.249, 12.187], [7.416, 8.262, 10.196], [8.011, 5.58, 8.439], [2.859, 3.557, 5.978], [8.404, 7.239, 6.484], [7.032, 9.34, 13.055], [5.014, 1.647, 7.453], [9.605, 9.797, 11.014], [2.046, 2.329, 12.49], [6.356, 9.006, 6.38], [0.539, 3.223, 8.175], [4.599, 8.04, 8.179], [5.912, 3.318, 11.037], [9.081, 4.627, 10.743], [6.104, 4.874, 10.654], [5.016, 5.669, 6.13], [3.93, 6.607, 8.605], [7.095, 9.367, 11.351], [1.22, 7.394, 9.394], [2.258, 4.837, 11.869], [9.648, 1.973, 6.446], [4.716, 5.544, 7.708], [3.331, 0.089, 12.231], [10.43, 6.488, 9.163], [6.643, 5.344, 6.046], [5.637, 10.237, 8.969], [2.336, 6.854, 8.363], [2.965, 3.714, 7.589], [6.07, 1.26, 8.6], [7.3, 2.979, 11.868], [5.31, 6.213, 11.093], [10.417, 3.417, 6.656], [4.815, 8.59, 6.65], [9.772, 3.904, 14.768], [9.85, 0.458, 8.689], [1.228, 0.661, 10.661], [8.069, -0.077, 13.545], [0.818, 0.11, 13.264], [1.657, 7.282, 10.946], [3.967, 4.629, 5.383], [7.546, 1.38, 7.953], [0.984, 8.976, 9.255], [4.207, 0.074, 13.691], [3.644, 0.997, 6.865], [3.87, 9.921, 6.434], [9.304, 4.615, 6.426], [4.461, 3.228, 11.767], [1.226, 3.705, 5.674], [9.008, 5.902, 9.72], [8.352, 4.256, 12.188], [8.76, 9.914, 6.607], [3.258, 1.998, 5.618], [0.133, 10.202, 9.879], [5.441, 9.646, 13.187], [5.928, 2.319, 9.807], [7.586, 5.427, 12.874], [5.842, 9.497, 17.683], [2.073, 2.758, 8.541], [7.84, 6.901, 16.595], [2.358, 8.571, 20.668], [7.312, 6.166, 14.798], [7.552, 7.492, 18.893], [0.606, 7.457, 20.954], [0.461, 7.515, 18.919], [1.883, 8.934, 17.168], [4.122, 7.066, 18.444], [4.246, 2.04, 18.838], [8.586, 4.633, 18.127], [5.521, 4.312, 17.419], [3.339, 9.716, 14.719], [1.495, 9.766, 15.439], [3.857, 3.941, 18.307], [0.221, 8.329, 14.821], [9.357, 10.044, 22.056], [7.606, 3.642, 22.483], [4.104, 3.641, 22.49], [2.575, 6.614, 15.87], [7.608, 0.836, 22.432], [0.609, 8.896, 22.48], [2.325, 6.967, 13.412], [9.33, 2.936, 15.996], [0.218, 6.327, 16.861], [9.356, 8.572, 20.667], [7.605, 8.894, 22.482], [4.106, 6.084, 22.433], [2.358, 4.791, 22.059], [9.354, 0.794, 20.472], [2.358, 10.041, 22.059], [0.603, 6.085, 22.425], [7.46, 2.02, 18.715], [0.602, 0.837, 22.429], [1.172, 2.914, 16.897], [9.191, 6.465, 18.228], [0.867, 4.108, 15.028], [5.857, 10.042, 22.059], [2.359, 3.322, 20.668], [7.605, 2.206, 20.957], [5.523, 7.0, 15.607], [5.852, 3.322, 20.669], [2.358, 0.795, 20.477], [4.107, 8.892, 22.486], [0.719, 6.393, 14.972], [5.851, 6.045, 20.477], [9.392, 3.421, 13.215], [5.854, 8.573, 20.667], [0.807, 2.244, 18.669], [9.356, 6.044, 20.472], [7.605, 7.457, 20.956], [5.855, 4.79, 22.061], [2.089, 6.892, 17.881], [2.1, 4.77, 17.892], [5.988, 7.568, 17.624], [6.808, 4.145, 15.274], [4.008, 6.45, 14.435], [0.609, 3.643, 22.482], [2.358, 6.045, 20.475], [4.11, 0.835, 22.435], [6.092, 1.813, 16.569], [7.608, 6.083, 22.426], [4.951, 3.078, 15.4], [7.544, 3.354, 17.139], [9.358, 3.32, 20.667], [4.106, 7.454, 20.958], [0.608, 2.206, 20.955], [9.357, 4.791, 22.056], [1.094, 1.004, 16.259], [5.86, 0.875, 18.332], [7.514, 7.924, 13.637], [4.106, 2.204, 20.959], [5.855, 0.796, 20.475], [1.054, -0.043, 18.68], [0.094, 6.21, 12.808], [9.746, 8.424, 12.805], [9.173, 1.193, 12.34], [4.121, 4.568, 14.395], [9.25, 5.43, 14.917], [4.641, 9.404, 10.62], [3.27, 2.931, 16.61]]}, "run_times": ["melt and quench of 2 cells with the learned potential PET-MAD, 64 runs (152 atoms): 1,801 to 5,402 s each on 4 vCPUs (AMD EPYC, Intel Xeon).", "r²SCAN relaxation, 128 runs (152 atoms): 85 to 883 s each on 16 vCPUs (AMD EPYC, Intel Xeon).", "HSE06 single point, 4 runs (152 atoms): 352 to 643 s each on 16 vCPUs (AMD EPYC, Intel Xeon)."]}